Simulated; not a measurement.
{"formula": "SnGeO4", "space_group": "I4_1md", "property": "Mössbauer parameters", "of": {"nucleus": "119Sn"}, "method": {"name": "r²SCAN", "program": "dft", "known_error": "In our tests its isomer shifts missed 27 measured ones by 0.12 mm/s on average, and its splittings were typically a quarter off, and too large for tin(II)."}, "notes": ["The parameters are for atoms at rest. Velocities are for the γ ray of 23.87 keV. The splitting has the sign of eQVzz, for the excited level's tabulated quadrupole moment Q of −132 mb (Stone, IAEA, INDC(NDS)-0833, 2021).", "The isomer shift is against CaSnO₃ or SnO₂, from the density at the nucleus by a straight line that is fitted to the measured shifts of 27 sites. How well it ranks similar crystals hasn't been tested.", "Spin–orbit coupling is left out, which can move the gradients at and beside Sn. In our tests it moved some heavy elements' by next to nothing, and Bi's in Bi₂Se₃ by over half.", "The remaining notes are on the crystal's structure and ground state.", "The gap of an oxide of Zn, Cd, In or tetravalent Sn in r²SCAN is often half the real one."], "structure": {"cell": {"a": 6.506, "c": 6.074}, "sites": [["Sn", "4a", 0, 0, 0], ["Ge", "4a", 0, 0, 0.497], ["O", "8b", 0, 0.1902, 0.2671], ["O", "8b", 0, 0.1944, 0.7327]], "relaxed_in": "r²SCAN", "starting_structure": "a calculated one from the Alexandria database"}, "values": {"sites": {"Sn": {"isomer_shift_mm_per_s": 0.02, "quadrupole_splitting_mm_per_s": -0.71, "Vzz_1e21_V_per_m2": 8.27, "asymmetry": 0.42, "Vzz_axis": "at right angles to c"}}}, "ground_state": {"method": "r²SCAN", "program": "dft", "energy_above_hull_meV_per_atom": 50, "magnetic_order": "none"}, "notes_on_the_results": {"notes": ["By Löwdin's projections, Sn's valence shell holds 0.79 s and 1.43 p electrons, of which the p orbital along the axis of Vzz holds 0.46 electrons, and the two across it 0.48 each on average. These counts move charge from anions to cations, so they compare only between sites with like neighbours, and to about 0.03 electron. In our tests an imbalance of under 0.2 electron followed the gradient poorly. In a few test crystals an s electron was worth about +3.6 mm/s of shift, and a p electron −0.4."]}, "run_times": {"this_property": ["r²SCAN single point with electric field gradients (12 atoms, 7×7×7 k-mesh): 9 s on 4 vCPUs (AMD EPYC).", "r²SCAN single point (12 atoms, 7×7×7 k-mesh): 11 s on 4 vCPUs (AMD EPYC).", "Together these used 80 vCPU-seconds."]}}